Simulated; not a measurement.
{"formula": "Cu6SnWSe8", "space_group": "F-43m", "property": "point defect", "of": {"defect": "Fe on Sn's site"}, "method": {"name": "r²SCAN supercell at one k-point, searched from several starting structures in PBEsol, corrected for its size, and set against HSE06's band edges", "program": "VASP 6.6.1, with our DFT code for the band edges and the permittivity, and pydefect 0.10.1 for the correction", "known_error": "Twenty-nine levels of Ti to Cu, nearly all in tetrahedral semiconductors, were 0.2 eV from measured ones on average, but both in gaps of over 3.5 eV were 0.8 too high; formation energies were 0.5 eV off for Schottky and Frenkel pairs, nearly all in halides, and a like calculation of neutral oxygen vacancies was 0.8 eV off."}, "notes": ["Charges from +2 to −4 were calculated, in a supercell of 64 atoms whose images lie 11.3 Å apart. There, at one mean-value k-point, away from Γ, VASP relaxed 30 defect structures with PBEsol, and then, with r²SCAN, the best at each charge that the defect held. A relaxation stops, often at its first step in the second functional, once it is predicted to gain under 4 meV more in the first or 8 meV in the second, and that gain is counted. One that runs out of steps may have up to 50 meV left. The size correction (after Kumagai and Oba) uses a static permittivity of 9.5, from our DFT code's perturbation theory with r²SCAN. That functional gives this crystal a direct gap of only 0.38 eV, so the permittivity is a rough one, from a coarse k-mesh that avoids the points of high symmetry.", "Where Fe has a partly filled d or f shell, its levels are less sure, since r²SCAN misplaces such a shell.", "Only the nearest neighbours are listed, so longer bonds may be left out.", "The remaining notes are on the crystal's structure and ground state.", "r²SCAN puts Cu's and Ag's filled d levels too high, so such a compound's gap is typically 0.6 to 1.1 eV too narrow, and can close."], "caution": "Some of these results are doubtful; see the notes after them.", "structure": {"cell": {"a": 11.293}, "sites": [["Cu", "24f", 0.2468, 0, 0], ["Sn", "4c", 0.25, 0.25, 0.25], ["W", "4a", 0, 0, 0], ["Se", "16e", 0.3816, 0.3816, 0.3816], ["Se", "16e", 0.8775, 0.8775, 0.8775]], "relaxed_in": "r²SCAN", "starting_structure": "a calculated one from the Open Quantum Materials Database"}, "values": {"host_band_gap_eV": 1.05, "stable_charges": [0, -1], "further_charges_may_be_stable": true, "transition_levels": [{"charges": "0/-1", "above_valence_band_eV": 0.25, "below_conduction_band_eV": 0.8}], "formation_energy_with_fermi_level_at_valence_band_top_eV": {"0": 0.54, "-1": 0.8}, "formation_energy_with_fermi_level_in_mid_gap_eV": 0.27, "growth_for_these_energies": {"favours_the_defect": "most", "chemical_potentials_from_elements_at_0_K_eV": {"Fe": -0.89, "Sn": -1.54}, "in_equilibrium_with": ["solid Cu₂WSe₄ from the Materials Project", "solid Cu₃Se₂ from the Materials Project", "solid CuFeSe₂ from our own calculations"]}, "unpaired_electrons": {"0": 4, "-1": 5}}, "ground_state": {"method": "r²SCAN", "program": "our DFT code", "energy_above_hull_meV_per_atom": 0, "magnetic_order": "none"}, "notes_on_the_results": {"notes": ["Aligned by the mean electrostatic potential, HSE06's valence-band top lies 0.54 eV below r²SCAN's, and its conduction-band bottom 0.13 eV above r²SCAN's, whose gap is 0.39 eV with the supercell's settings. These values leave out spin–orbit coupling, which narrows the ground state's gap by 0.03 eV. Unless it is said below, a deep level stays put while those edges move, so its depth changes by that edge's shift.", "At a charge of 0 the hole has a wide orbital made of the band's own states, so that hole's energy is counted from the valence-band top, and moves with it from r²SCAN to HSE06.", "At a charge of −1, with five unpaired electrons and 80% of the atoms' spin on one Fe, it has 4 Se at 2.43 Å, where Sn had 4 Se at 2.57 Å. At a charge of 0, with four unpaired electrons and 86% of the atoms' spin on one Fe, it has 4 Se at 2.42 Å, where Sn had 4 Se at 2.57 Å.", "The following capture's numbers are only for information, and aren't settled, since a carrier has a wide orbital, which so small a cell confines. At a charge of 0 the defect can capture an electron from the conduction-band bottom, which frees 0.80 eV. The atoms then move, by 0.8 amu^½ Å in mass-weighted distance, and give 0.04 eV to phonons, so the emission peaks at 0.76 eV. Of that relaxation, 0.03 eV is the correction for the cell's size, mostly for the ions' polarisation beyond it. The motion and its forces are only those within the cell. They relax too little within the cell for the phonons' energy to be told from noise, but by a classical estimate the band is 0.10 eV wide at half its height at 300 K. As it came, that energy is 21 meV, for a Huang–Rhys factor of 1.8, which is only for information. The two states' parabolas cross 3.8 eV up, which is the classical barrier to capture without light. Any error in HSE06's gap passes into these energies.", "These further numbers aren't settled. A state at a charge of +1 isn't counted, since a carrier is too loosely held for this method to be trusted on its energy. If it is counted, then by r²SCAN's own states, at +2, +1, 0 and −1, (+1/0) lies 0.00 eV above the valence-band top. A carrier in a wide orbital is counted from its band edge there, and moves with it from r²SCAN to HSE06. The energy of so spread a hole depends on the cell. At its one k-point, the perfect crystal's highest filled level lies 0.08 eV below the valence-band top.", "With the Fermi level less than 0.26 eV below the conduction-band bottom its energy is below zero, so it would form until it had pushed the Fermi level back.", "The remaining notes are on the crystal's structure and ground state.", "The ground state's band edges weren't searched for again with spin–orbit coupling, so its gap with that may be too wide."]}, "run_times": {"this_property": ["Our DFT code, r²SCAN single point (16 atoms, 3×3×3 k-mesh): 7 s on 4 vCPUs (AMD EPYC).", "Our DFT code, HSE06 single point (16 atoms, 4×4×4 k-mesh): 77 s on 16 vCPUs (AMD EPYC).", "Our DFT code, r²SCAN single point with band energies (16 atoms, 4×4×4 k-mesh, bands at 4 k-points): 15 s on 4 vCPUs (AMD EPYC).", "Our DFT code, r²SCAN DFPT permittivity and Born charges with their ground state (16 atoms, 3×3×3 k-mesh): 2.1 min on 16 vCPUs (AMD EPYC).", "Our DFT code, r²SCAN DFPT Γ-point phonons with their ground state (16 atoms, 3×3×3 k-mesh): 19 min on 16 vCPUs (AMD EPYC).", "pydefect, finite-size charge corrections, 32 runs: 2 to 3 s each on 4 vCPUs (AMD EPYC), summing to 84 s.", "Its runs, timed or not, include those on the perfect crystal, and any on an element, but not those behind its hull of competing phases."]}}